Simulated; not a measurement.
{"formula": "Rh2PtSn2", "space_group": "Cmc2_1", "property": "electric field gradients and quadrupole couplings", "method": {"name": "r²SCAN", "program": "dft", "known_error": "These runs use's own PAW data, which differ from the ground state's."}, "notes": ["The gradients are for atoms at rest. Vzz is the tensor's principal value of largest size. A site's number counts its element's sites in the structure's order.", "Spin–orbit coupling is left out, which can move the gradients at and beside Pt and Sn. In our tests it moved some heavy elements' by next to nothing, and Bi's in Bi₂Se₃ by over half.", "We haven't compared a gradient at Pt with measurement, so the known error doesn't cover it."], "caution": "Some of these results are doubtful; see the notes after them.", "values": {"sites": {"Rh1": {"Vzz_1e21_V_per_m2": 5.24, "asymmetry": 0.81}, "Rh2": {"Vzz_1e21_V_per_m2": -3.67, "asymmetry": 0.08}, "Pt": {"Vzz_1e21_V_per_m2": -11.6, "asymmetry": 0.39, "Vzz_axis": "along a"}, "Sn1": {"Vzz_1e21_V_per_m2": 8.57, "asymmetry": 0.45}, "Sn2": {"Vzz_1e21_V_per_m2": 18.4, "asymmetry": 0.76}}}, "structure": {"cell": {"a": 4.145, "b": 14.512, "c": 5.663}, "sites": [["Rh", "4a", 0, 0.0202, 0], ["Rh", "4a", 0, 0.1756, 0.3925], ["Pt", "4a", 0, 0.3838, 0.2215], ["Sn", "4a", 0, 0.2053, 0.9144], ["Sn", "4a", 0, 0.4297, 0.7565]], "relaxed_in": "r²SCAN", "starting_structure": "a calculated one from the Alexandria database"}, "ground_state": {"method": "r²SCAN", "program": "dft", "energy_above_hull_meV_per_atom": 70, "magnetic_order": "none"}, "notes_on_the_results": {"notes": ["By Löwdin's projections in the DFT code, Pt's d orbitals hold 9.08 electrons, and dxy + dx²−y² − (dxz + dyz)/2 − dz² is −0.03, with z along the axis of Vzz. These counts move charge from anions to cations, so they compare only between sites with like neighbours, and to about 0.03 electron. A positive imbalance makes Vzz more positive, but uneven p orbitals, which aren't counted, often outweigh it.", "The gradient at Pt is what is left of large parts that cancel.", "At Rh1, Rh2, Sn1 and Sn2, a coarser mesh of k-points may change the gradient by up to a quarter, or by 0.04 × 10²¹ V/m² where it is small.", "Where the asymmetry is near 1, Vzz's sign and axis say little."]}, "run_times": {"this_property": ["r²SCAN single point with electric field gradients (10 atoms, 2,352 k-points): 5.6 min on 4 vCPUs (Intel Xeon).", "r²SCAN single point with electric field gradients on a coarser k-mesh as a check (10 atoms, 1,050 k-points): 1.7 min on 4 vCPUs (Intel Xeon).", "r²SCAN single point (10 atoms, 560 k-points): 57 s on 4 vCPUs (AMD EPYC).", "Together these used 33 vCPU-minutes."]}}